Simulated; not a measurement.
{"formula": "CsNaNbF6", "space_group": "P-31c", "property": "electric field gradients and quadrupole couplings", "method": {"name": "r²SCAN", "program": "dft", "known_error": "In our tests on 74 crystals, none a known magnet or with a U, 83 quadrupole couplings lay typically 10% from the measured ones, but small ones can be far off, and in four salts with nearly degenerate d orbitals Fe's Mössbauer splittings were mostly 1.6 to 3 times too large."}, "notes": ["The gradients are for atoms at rest. Vzz is the tensor's principal value of largest size. A coupling is the size of eQVzz/h, for the isotope's tabulated quadrupole moment Q (Stone, IAEA, INDC(NDS)-0833, 2021).", "The gradients are those of the magnetic state, whose order, uneven filling of the orbitals or slight distortion can give a site a gradient or an asymmetry that the structure's symmetry forbids. Where it makes a site's atoms differ, the largest is given. An NQR line leaves out the hyperfine field of that order, which would split it.", "The remaining notes are on the crystal's structure and ground state.", "r²SCAN can choose the wrong magnetic order, or give one to a crystal that really has none."], "caution": "The crystal's structure or ground state is in some doubt; see the notes after the results.", "values": {"sites": {"Cs": {"Vzz_1e21_V_per_m2": -5.52, "asymmetry": 0.0, "isotope": "133Cs", "quadrupole_coupling_size_MHz": 0.458, "highest_NQR_line_MHz": 0.098}, "Na": {"Vzz_1e21_V_per_m2": 0.77, "asymmetry": 0.0, "Vzz_axis": "along c", "isotope": "23Na", "quadrupole_coupling_size_MHz": 1.93, "highest_NQR_line_MHz": 0.963}, "Nb": {"Vzz_1e21_V_per_m2": -13.9, "asymmetry": 0.0, "isotope": "93Nb", "quadrupole_coupling_size_MHz": 108, "highest_NQR_line_MHz": 18.0}, "F": {"Vzz_1e21_V_per_m2": 4.65, "asymmetry": 0.71}}}, "structure": {"cell": {"a": 5.911, "c": 12.275}, "sites": [["Cs", "2b", 0, 0, 0], ["Na", "2c", "1/3", "2/3", 0.25], ["Nb", "2d", "2/3", "1/3", 0.25], ["F", "12i", 0.0371, 0.3969, 0.6631]], "relaxed_in": "r²SCAN", "starting_structure": "a calculated one from the Alexandria database"}, "ground_state": {"method": "r²SCAN", "program": "dft", "energy_above_hull_meV_per_atom": 33, "magnetic_order": "ferromagnetic", "kind_of_order_is_decided_in_this_method": false}, "notes_on_the_results": {"notes": ["The remaining notes are on the crystal's structure and ground state.", "The magnetic order is undecided, since the lowest states are too close to rank with confidence.", "Without a U, the gap in r²SCAN of a compound with moments on an open d shell can be several times too narrow."]}, "run_times": {"this_property": ["r²SCAN single point with electric field gradients (18 atoms, 147 k-points, spin-polarised): 20 s on 16 vCPUs (Intel Xeon)."]}}